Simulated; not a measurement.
{"formula": "Mg3HgSe4", "space_group": "Pmn2_1", "property": "point defect", "of": {"defect": "Hg on Mg's site", "site": ["Mg", "2a", 0, 0.1674, 0]}, "method": {"name": "r²SCAN+rVV10 supercell at one k-point, searched from several starting structures in PBEsol, corrected for its size, and set against HSE06's band edges", "program": "VASP 6.6.1, with our DFT code for the band edges and the permittivity, and pydefect 0.10.1 for the correction", "known_error": "This sort of defect wasn't checked systematically, but donors' levels deeper than 0.1 eV were 0.4 eV from measured ones on average, and anion vacancies' 0.6 eV, and localised holes were up to 0.8 eV too deep; formation energies were 0.5 eV off for Schottky and Frenkel pairs, nearly all in halides, and a like calculation of neutral oxygen vacancies was 0.8 eV off."}, "notes": ["Charges from +2 to −2 were calculated, in a supercell of 48 atoms whose images lie 10.1 Å apart. There, at one mean-value k-point, away from Γ, VASP relaxed 16 defect structures with PBEsol, and then, with r²SCAN+rVV10, the best at each charge that the defect held. A relaxation stops, often at its first step in the second functional, once it is predicted to gain under 4 meV more in the first or 8 meV in the second, and that gain is counted. One that runs out of steps may have up to 50 meV left. The size correction (after Kumagai and Oba) uses a static permittivity of 8.5 to 9.2 by axis. Of two sites it is on the one that is lowest at a charge of 0, by 0.00 eV in PBEsol. Its other charges were started only there, and on another site its levels may differ.", "The remaining notes are on the crystal's structure and ground state.", "The gap in r²SCAN+rVV10 is typically 20 to 30% too narrow, by our tests."], "caution": "Some of these results are doubtful; see the notes after them.", "structure": {"cell": {"a": 8.466, "b": 7.33, "c": 6.896}, "sites": [["Mg", "2a", 0, 0.1674, 0], ["Mg", "4b", 0.2496, 0.3337, 0.4996], ["Hg", "2a", 0, 0.833, 0.5028], ["Se", "2a", 0, 0.1767, 0.372], ["Se", "2a", 0, 0.8342, 0.8905], ["Se", "4b", 0.2425, 0.3378, 0.8718]], "relaxed_in": "r²SCAN+rVV10", "starting_structure": "a calculated one from the Alexandria database"}, "values": {"host_band_gap_eV": 2.57, "stable_charges": [1, 0], "transition_levels": [{"charges": "+1/0", "above_valence_band_eV": 0.15, "below_conduction_band_eV": 2.42}], "formation_energy_with_fermi_level_at_valence_band_top_eV": {"+2": 0.52, "+1": -0.04, "0": 0.11}, "formation_energy_with_fermi_level_in_mid_gap_eV": 0.11, "growth_for_these_energies": {"favours_the_defect": "most", "chemical_potentials_from_elements_at_0_K_eV": {"Hg": -0.44, "Mg": -2.88}, "in_equilibrium_with": ["the phases into which the crystal would decompose, in its place", "solid HgSe from the Materials Project", "solid MgSe from the Materials Project"]}, "unpaired_electrons": {"+1": 1, "0": 0}}, "ground_state": {"method": "r²SCAN+rVV10", "program": "our DFT code", "energy_above_hull_meV_per_atom": 30, "magnetic_order": "none"}, "notes_on_the_results": {"notes": ["Aligned by the mean electrostatic potential, HSE06's valence-band top lies 0.31 eV below r²SCAN+rVV10's, and its conduction-band bottom 0.17 eV above r²SCAN+rVV10's, whose gap is 2.09 eV with the supercell's settings. These values leave out spin–orbit coupling, which narrows the ground state's gap by 0.10 eV. Unless it is said below, a deep level stays put while those edges move, so its depth changes by that edge's shift.", "At the level (+1/0) the hole is localised on a single Se (one with 2 Hg and 2 Mg neighbours), though it is at the point of spreading. Its energy is taken from the orbital that it empties, in the distorted cell with that orbital filled, since r²SCAN would spread it out, and moves with the valence-band top from r²SCAN to HSE06. In our tests holes that spread this far over their neighbours came out 0.2 to 0.3 eV too deep in a cell of the usual size.", "At a charge of 0, it has 4 Se at 2.67 Å, where Mg had 4 Se at 2.56 Å. At a charge of +1 the defect has the localised hole. 33% of its orbital is on one Se, with 18% in all on two more Se and 8% on one Hg nearby. The first Se's 2 bonds to Mg, of 2.55 Å, lengthen by 0.05 Å, and its 2 bonds to Hg, of 2.67 Å, lengthen by between 0.07 and 0.22 Å.", "At a charge of +2 it or the atoms near it can rearrange, but the best such structure that was found misses being stable by 0.56 eV where it comes nearest: it has 4 Se at 2.50 to 3.00 Å, where Mg had 4 Se at 2.56 Å, and lies 1.0 Å off the site, and 2 Se atoms have moved 0.9 to 1.0 Å off their sites, and two Se have formed a bond of 2.43 Å.", "These energies put the crystal 30 meV per atom above its competing phases of other formulas, which is within the functional's error, so it is taken as level with them, which narrows the chemical potentials' range or fixes them.", "The following capture's numbers are only for information, and aren't settled, since the carrier is loosely trapped, and in GaN such a one's emission came out 0.8 eV too low. At a charge of +1 the defect can capture an electron from the conduction-band bottom, which frees 2.42 eV. The atoms then move, by 5.0 amu^½ Å in mass-weighted distance, and give 0.30 eV to phonons, so the emission peaks at 2.12 eV. Of that relaxation, 0.11 eV is the correction for the cell's size, mostly for the ions' polarisation beyond it. The motion and its forces are only those within the cell. By the forces that set off that motion, the phonons' mean energy is 22 meV, and so the Huang–Rhys factor is 13. That makes the band 0.19 eV wide at half its height in the cold, and 0.30 eV at 300 K. The two states' parabolas cross 3.8 eV up, which is the classical barrier to capture without light. Any error in HSE06's gap passes into these energies.", "With the Fermi level less than 0.04 eV above the valence-band top its energy is below zero, so it would form until it had pushed the Fermi level back.", "At a charge of +1 the hole is no deeper than so loose a carrier can come out too deep, so it may not be localised at all. An electron that might trap itself beside it wasn't sought. Only the nearest neighbours are listed, so longer bonds may be left out. HSE06 often makes so wide a gap too narrow, by a few tenths of an eV or, in the widest, by over 2 eV, so levels may lie further from one edge or both than is given, and one just inside the true gap may be missed. The edges' error also passes into the formation energies of charged states, and of those with a shallow or localised carrier."]}, "run_times": {"this_property": ["Our DFT code, r²SCAN single point, 2 runs (16 atoms): 12 s (24 k-points) and 42 s (96 k-points) on 4 vCPUs (AMD EPYC).", "Our DFT code, r²SCAN single point with band energies (16 atoms, 24 k-points, bands at 54 k-points): 20 s on 16 vCPUs (AMD EPYC).", "Our DFT code, r²SCAN single point with band energies, 2 runs (16 atoms): 24 s (24 k-points, bands at 9 k-points) and 34 s (54 k-points, bands at 4 k-points) on 4 vCPUs (AMD EPYC).", "Our DFT code, HSE06 single point with band energies (16 atoms, 36 k-points, bands at 1 k-point): 3.1 min on 16 vCPUs (AMD EPYC).", "Our DFT code, r²SCAN DFPT Γ-point phonons, permittivity and Born charges with their ground state (16 atoms, 36 k-points, further k-points of its own for the field's response): 2.1 min on 16 vCPUs (AMD EPYC).", "pydefect, finite-size charge corrections, 17 runs: 2 to 4 s each on 4 vCPUs (AMD EPYC), summing to 48 s.", "Its runs, timed or not, include those on the perfect crystal, and any on an element, but not those behind its hull of competing phases."]}}